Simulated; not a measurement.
{"formula": "GaTe", "space_group": "C2/m", "property": "the electronic and static permittivities, Born charges and optical vibrations at Γ", "method": {"name": "the dielectric response, starting from the crystal as relaxed in B3LYP", "program": "our DFT code", "run_in": "B3LYP", "by_quantity": ["birefringence: B3LYP, of the electrons alone, at long wavelengths; in size", "refractive index: B3LYP, of the electrons alone, at long wavelengths"], "in_general": "Perturbation theory gives the electronic permittivity and, except in most magnets, the Born charges. Where it can't take the ground state's functional, another stands in. Harmonic vibrations give the ions' part. Against measurements, r²SCAN's electronic permittivity was typically 5% off (HSE06's 2%), at worst 31% high or 66% low, and the top frequency 3%. Across 120 crystals, r²SCAN's static permittivity was typically 4% off below 20, and 21% above. Our DFT code gives the electrons' response and force constants. A repeat uses VASP. Our own scripts take slopes where runs give only forces or Berry phases, impose symmetry and sum rules, find the modes, and apply Gonze and Lee's formulas.", "caveats": ["Our DFT code calculated the response to a field and the vibrations at Γ by perturbation theory in B3LYP, for the relaxed crystal. The force constants come from a coarser k-mesh than usual, and are corrected by the change that r²SCAN shows between the two. The field's k-mesh was a little too coarse. So the response is corrected by two thirds of the change that r²SCAN shows from that mesh to a converged one, since HSE06's electronic permittivity changed by about that share in our tests."]}, "caution": "Some of these results are doubtful; see the notes after them.", "values": {"electronic_permittivity": 4.97, "static_permittivity": 6.7, "refractive_index": 2.229, "birefringence": 0.952, "lowest_optical_vibration_at_Γ_in_cm⁻¹": 40, "highest_vibration_at_Γ_without_the_longitudinal_shift_in_cm⁻¹": 271, "highest_vibration_at_Γ_with_the_longitudinal_shift_in_cm⁻¹": 271}, "structure": {"cell": {"a": 24.414, "b": 4.187, "c": 13.448, "beta": 123.71}, "sites": [["Ga", "4i", 0.0582, 0, 0.087], ["Ga", "4i", 0.28, 0, 0.6808], ["Ga", "4i", 0.3499, 0, 0.6011], ["Te", "4i", 0.0654, 0, 0.2982], ["Te", "4i", 0.3019, 0, 0.3656], ["Te", "4i", 0.3718, 0, 0.9187]], "relaxed_in": "B3LYP", "starting_structure": "a measured one from the Crystallography Open Database"}, "notes_on_the_results": {"notes": ["Our DFT code calculated the response to a field and the vibrations at Γ by perturbation theory in B3LYP, for the relaxed crystal. The force constants come from a coarser k-mesh than usual, and are corrected by the change that r²SCAN shows between the two. The field's k-mesh was a little too coarse. So the response is corrected by two thirds of the change that r²SCAN shows from that mesh to a converged one, since HSE06's electronic permittivity changed by about that share in our tests. Uncorrected, its mean is 4.88.", "Electronic permittivity ε∞, with the ions held: 6.33 along b, and from 2.45 to 6.13 in the plane of a and c, with a mean of 4.97. Well below the gap and above the vibrations, the mean gives a refractive index of 2.229, and the birefringence is 0.952. Light that passes straight through the layers has indices of 2.476 and 2.516, which differ by 0.040.", "Born charges in e, as means over directions: Ga1 +1.71 (principal values +0.36, +2.33 and +2.44), Ga2 +1.67 (principal values +0.28, +2.23 and +2.50), Ga3 +1.63 (principal values +0.30, +2.24 and +2.33), Te1 −1.63 (principal values −2.38, −2.21 and −0.30), Te2 −1.63 (principal values −2.45, −2.08 and −0.35), Te3 −1.75 (principal values −2.64, −2.34 and −0.28).", "Static permittivity, with the ions free and the cell held: 8.83 along b, and from 2.49 to 8.92 in the plane of a and c, with a mean of 6.75. For a field straight across the layers it is 2.49. Of the 1.78 that the ions add to the mean, 0.79 comes from the vibration at 162 cm⁻¹ (kinetic energy 65% Ga and 35% Te), 0.48 from that at 133 cm⁻¹ (53% Ga and 47% Te) and 0.20 from that at 189 cm⁻¹ (72% Ga and 28% Te). The polar vibrations' mean frequency, weighted by what each adds and taken over inverse squares, is 151 cm⁻¹. That leaves out those under 106 cm⁻¹, which together add only 0.04.", "Optical vibrations at Γ, without the longitudinal shift, run from 40 to 271 cm⁻¹, and number 33. The lowest one's kinetic energy is 67% Te and 33% Ga, and the highest one's 94% Ga. With the field that a long polar wave brings, the polar vibrations reach 263 cm⁻¹ at most, so the highest frequency is still the 271 of one that isn't polar."], "on_the_method": {"caveats": ["Its layers, chains or molecules are all but unbound in this functional, so its volume probably depends on where the relaxation stopped."]}}, "run_times": {"this_calculation": ["Our DFT code, B3LYP DFPT Γ-point phonons with their ground state (12 atoms, 12 k-points): 34 min on 32 vCPUs (AMD EPYC).", "Our DFT code, r²SCAN DFPT Γ-point phonons with their ground state, 2 runs (12 atoms): 6.0 min (12 k-points) and 16 min (40 k-points) on 16 vCPUs (Intel Xeon).", "Our DFT code, B3LYP single point (12 atoms, 12 k-points): 3.3 min on 16 vCPUs (Intel Xeon).", "Our DFT code, B3LYP DFPT permittivity and Born charges with their ground state (12 atoms, 12 k-points): 9.7 min on 32 vCPUs (AMD EPYC).", "Our DFT code, r²SCAN DFPT permittivity and Born charges with their ground state, 2 runs (12 atoms): 61 s (12 k-points) and 18 min (40 k-points, 384-point k-mesh for the field's response in a reduced basis) on 16 vCPUs (AMD EPYC).", "Together these used 35 vCPU-hours."]}}